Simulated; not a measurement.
{"formula": "Sc6CSe2", "space_group": "P2_1/c", "property": "plasma frequency and Fermi velocity", "method": {"name": "r²SCAN", "program": "The DFT code and BoltzTraP2 26.3.1", "known_error": "In our tests on 28 metals, its plasma frequencies missed the measured ones by 13% in the median and were mostly too high, most of all in the magnets Fe and FeSn, at 1.7 and 2.6 times the measured."}, "notes": ["BoltzTraP2 interpolated the bands from 1222 irreducible k-points. The sums over the Fermi surface are at 300 K, without spin–orbit coupling. The plasma frequency is Drude's, unscreened. All electrons are taken to have one mean free path λ, which isn't calculated. Correlations that make electrons heavier are left out.", "These are the figures of the magnetic order that is given, and can change much with that order."], "caution": "The crystal's structure or ground state is in some doubt; see the notes after the results.", "values": {"plasma_frequency_eV": 1.49, "rms_fermi_velocity_1e5_m_per_s": 1.39, "resistivity_times_mean_free_path_1e-16_ohm_m2": 33.9, "lowest_plasma_frequency_eV": 1.35, "highest_plasma_frequency_eV": 1.6, "resistivity_times_mean_free_path_along_best_axis_1e-16_ohm_m2": 29.0, "resistivity_times_mean_free_path_along_worst_axis_1e-16_ohm_m2": 39.6, "spin_polarisation_of_current_percent": 6}, "structure": {"cell": {"a": 5.961, "b": 6.718, "c": 10.285, "beta": 120.85}, "sites": [["Sc", "4e", 0.0943, 0.0285, 0.2432], ["Sc", "4e", 0.1937, 0.6953, 0.0535], ["Sc", "4e", 0.3689, 0.1762, 0.0463], ["C", "2a", 0, 0, 0], ["Se", "4e", 0.3337, 0.1219, 0.7635]], "relaxed_in": "r²SCAN", "starting_structure": "a calculated one from the Alexandria database"}, "ground_state": {"method": "r²SCAN", "program": "dft", "energy_above_hull_meV_per_atom": 56, "magnetic_order": "ferromagnetic", "kind_of_order_is_decided_in_this_method": false}, "notes_on_the_results": {"notes": ["The plasma frequency is 1.60 eV at 27° from [101], 1.52 along b and 1.35 at 7° from [10−1], with a root mean square of 1.49.", "The resistivity times λ is 29.0 × 10⁻¹⁶ Ω m² at 18° from the normal to the bc plane, 34.6 along b and 39.6 at 18° from c, with a harmonic mean of 33.9.", "The mean plasma frequency is 1.09 eV for the majority spin and 1.02 eV for the minority spin, which add in squares. In these sums the two spins have 0.47 and 0.39 states per eV and atom, with root-mean-square velocities of 1.38 and 1.42 × 10⁵ m/s. With one relaxation time, the current's spin polarisation is 6%, in favour of the majority spin.", "The remaining notes are on the crystal's structure and ground state.", "The magnetic order is undecided, since the lowest states are too close to rank with confidence. DFT often gives a metal weak moments that the real one lacks, so this one's may not be real."]}, "run_times": {"this_property": ["r²SCAN single point with band energies, 8 runs (18 atoms, 240 k-points, spin-polarised): from 84 s (bands at 73 k-points) to 2.4 min (bands at 611 k-points) on 16 vCPUs, summing to 16 min.", "BoltzTraP2, band interpolation and Boltzmann transport, 4 runs (18 atoms): from 3 s (18 bands, 73 irreducible k-points) to 12 s (20 bands, 1,222 irreducible k-points) on 4 vCPUs (AMD EPYC), summing to 24 s.", "Together these used 4.2 vCPU-hours."]}}